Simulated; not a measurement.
{"step": "BF* → B* + F*", "face": "Ir(111)", "about": "Part of a network of reactions for the thermal atomic layer deposition of Ir on itself. The slab was cut from the crystal at rev-vdW-DF2's lattice (a = 3.859 Å), and is 11.1 Å thick, with its lowest 67% of atoms held. In rev-vdW-DF2's tests of this slab with Cl, CO and an adatom, a finer k-mesh than the energies' moved an energy of adsorption by up to 0.02 eV (1.0%), a wider cell (where the site was the same) by 0.05 eV (2.3%), and more held layers by 0.06 eV (2.9%), where the percentages are of those energies' mean size.", "method": "Plane-wave PAW DFT in our DFT code. rev-vdW-DF2 made the structures and vibrations, from starts that learned potentials proposed, and r²SCAN+rVV10, optB88-vdW and RPBE are single points on those structures. optB88-vdW is close kin to rev-vdW-DF2, so their agreement shows little, and RPBE has no dispersion, so it binds large fragments too weakly. A star marks what is adsorbed. Each fragment is alone in its cell on a clean face, where a film that grows is crowded and rough. Energies are electronic, with no zero-point energy unless they say so. The slab is Ir96, with its lowest 64 atoms held, in a cell of 1.03 nm² by 27.5 Å, with a dipole correction. Its k-mesh is 2×2 shifted for structures and 3×3 shifted for energies, which are extrapolated from a Gaussian smearing of 0.2 eV. Each energy had a search for lower electronic states. rev-vdW-DF2's also tested for a magnet, and the other methods have spin only where it found one. Wavenumbers are with the slab held still, so by the reduced mass the stretch of a bond to one of its atoms is too low, by up to about half where that atom is much the lighter. Reactants and products are each at their lowest found, and apart, from runs that aren't among those timed here. Atoms count as bonded within 1.22 times the sum of their covalent radii plus 0.1 Å, and hollows of different stacking aren't told apart.", "search": "The learned potential PET-MAD began 18 scans and 40 guesses with the bonds half made, and refined the lowest, which it also tried at 24 other places. Another learned potential climbed from 32 copies of the lowest tops. DFT tried 3 of the lowest paths, and a lower one may exist. Moves between sites and conformers are taken to be faster than the step. One calculator jumped between all these structures, which is the likely cause of any warning on its trajectory's energy.", "known_errors": ["Against 15 barriers of small molecules on Ru, Rh, Ir and NiAl, derived from measurements (three are those of functionals that match molecular beams, one of them RPBE), the mean absolute error was 0.41 eV (46% of the mean size) in rev-vdW-DF2, 0.50 (55%) in r²SCAN+rVV10, 0.35 (39%) in optB88-vdW and 0.16 (18%) in RPBE. On average rev-vdW-DF2 put the 7 from the gas 0.56 eV (77%) too low, the 5 splittings on the surface 0.29 eV (31%) too low and the 3 recombinations 0.28 eV (22%) too high. In rev-vdW-DF2, 29 differences between them of over 0.2 eV (0.87 on average) were 58% off, and 86% had the right sign. So rev-vdW-DF2 missed our pass mark (0.2 eV and 25%, with differences under 50% off and 85% right in sign). RPBE met it. Trends between faces are barely tested. No measured case had a halogen, a precursor or a large ligand, or was on Mo or a silicide.", "A random 162 steps were searched again on PET-MAD alone, about three times as hard and from another seed. In rev-vdW-DF2 its top was over 0.1 eV lower (about 14% of a typical barrier) in 24, and that much higher in 11. Only 10 of the lower ones were converged saddles that lead to the products, and those were at most 0.5 eV lower.", "As a test of the program alone, VASP made r²SCAN+rVV10 single points on the same structures for 1099 steps of smaller fragments without spin. Its barriers differed from our DFT code's by a mean 0.004 eV (0.6% of their mean size), and by at most 0.03."], "outcome": "The top is a saddle that was converged on DFT's forces, with a negative curvature along its mode. DFT relaxations from its two sides gave the structures before and after it. Those could stop at 0.05 eV/Å, so either may be a shelf and no true minimum.", "top_above_the_reactants_eV": {"rev-vdW-DF2": 2.66, "r²SCAN+rVV10": 2.61, "optB88-vdW": 2.67, "RPBE": 2.81, "range": "0.20 eV, 7% of their mean size (0.06 eV without RPBE)"}, "reaction_energy_eV": {"rev-vdW-DF2": 2.14, "r²SCAN+rVV10": 2.08, "optB88-vdW": 2.15, "RPBE": 2.25, "range": "0.17 eV, 8% of their mean size (0.07 eV without RPBE)", "signs": "agree"}, "rates": {"about": "By transition-state theory, at kT/h over the highest in free energy of the top and the two sides, with no tunnelling, diffusion or count of equivalent paths. Where two fragments meet, a constant is per site, and is to be multiplied by both coverages. The adsorbate's atoms vibrate harmonically on a rigid slab, with imaginary modes and those under 50 cm⁻¹ raised to that, which understates the entropy of what is loosely bound.", "°C": [200, 300, 400], "forward": {"rev-vdW-DF2_zero_point_change_to_the_top_eV": -0.03, "rev-vdW-DF2_prefactor_over_the_top_at_300_°C_per_s": "5.0e+12", "log10_rate_constant_per_s": {"rev-vdW-DF2": [-15.4, -10.5, -7.0], "r²SCAN+rVV10": [-14.8, -10.0, -6.6], "optB88-vdW": [-15.5, -10.5, -7.1], "RPBE": [-16.9, -11.8, -8.1], "range": [2.1, 1.8, 1.5], "range_without_RPBE": [0.7, 0.5, 0.5]}}, "backward": {"rev-vdW-DF2_zero_point_change_to_the_top_eV": -0.01, "rev-vdW-DF2_prefactor_over_the_top_at_300_°C_per_s": "4.7e+12", "log10_rate_constant_per_s": {"rev-vdW-DF2": [7.2, 8.2, 8.9], "r²SCAN+rVV10": [7.1, 8.1, 8.8], "optB88-vdW": [7.2, 8.2, 8.8], "RPBE": [6.8, 7.8, 8.5], "range": [0.4, 0.4, 0.4], "range_without_RPBE": [0.1, 0.1, 0.1]}}}, "in_rev-vdW-DF2": {"apart": {"BF*": "B to 3 Ir", "B*": "B to 3 Ir", "F*": "F to 1 Ir"}, "along_the_path": {"before": {"eV_against_the_top_on_the_structures_mesh": -2.64, "parting_B1–F2_Å": 1.32, "bonded": "B to 3 Ir"}, "top": {"eV_against_the_top_on_the_structures_mesh": 0.0, "parting_B1–F2_Å": 2.76, "bonded": "B to 3 Ir; F to 1 Ir"}, "after": {"eV_against_the_top_on_the_structures_mesh": -0.47, "parting_B1–F2_Å": 4.32, "bonded": "B to 3 Ir; F to 1 Ir"}}, "at_the_top": {"bonds_to_the_slab_Å": {"B1–Ir(s)": [1.97, 1.98, 2.09], "F2–Ir(s)": [2.05]}, "bader_charge_e": -0.11, "bader_charges_e": {"B1": 0.47, "F2": -0.58}, "work_function_eV": {"clean": 5.75, "with_it": 5.99}, "d_band_centre_of_the_bonded_atoms_when_clean_eV": -2.13, "largest_move_of_a_slab_atom_Å": 0.15, "wavenumbers_cm-1": "58i 67 398 438 558 625", "structure_Å": "B1 0.00 0.00 1.17; F2 -0.21 2.63 1.98; Ir(s) -1.48 -0.69 0.06; Ir(s) 1.47 -0.70 0.06; Ir(s) -0.02 1.80 0.12"}}, "run_times": ["a search for a fragment's poses with the learned potential PET-MAD (98 atoms): 171 s on 16 vCPUs (AMD EPYC).", "a search for a step's saddles with the learned potential PET-MAD (98 atoms): 922 s on 16 vCPUs (AMD EPYC).", "rev-vdW-DF2 search for a saddle and its ends in our DFT code, with the learned potential PET-MAD choosing the steps (98 atoms): 1,601 s on 16 vCPUs (AMD EPYC).", "rev-vdW-DF2 relaxation of a slab in our DFT code (96 atoms): 58 s on 16 vCPUs (AMD EPYC).", "rev-vdW-DF2 single point on a slab in our DFT code, with a search for lower electronic states, 3 runs (96 to 98 atoms): 30 to 643 s each on 16 vCPUs (AMD EPYC, Intel Xeon).", "r²SCAN+rVV10 single point on a slab in our DFT code, with a search for lower electronic states, 2 runs (96 to 98 atoms): 206 to 234 s each on 16 vCPUs (AMD EPYC).", "optB88-vdW single point on a slab in our DFT code, with a search for lower electronic states, 2 runs (96 to 98 atoms): 52 to 77 s each on 16 vCPUs (AMD EPYC).", "RPBE single point on a slab in our DFT code, with a search for lower electronic states, 2 runs (96 to 98 atoms): 39 to 70 s each on 16 vCPUs (AMD EPYC, Intel Xeon).", "searches for saddles and their ends with a learned potential, and not DFT (98 atoms): 16 s on one shared H100.", "rev-vdW-DF2 force constants of an adsorbate by finite differences in our DFT code (98 atoms): 625 s on 16 vCPUs (Intel Xeon)."]}